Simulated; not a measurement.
{"formula": "Ti2Mo", "space_group": "I4/mmm", "property": "a calculation that gave no result", "of": {"calculation": "magnetocrystalline anisotropy", "settings": {"functional": "r2SCAN", "self-consistent": false}}, "method": {"name": "magnetocrystalline anisotropy, for the crystal as relaxed in r²SCAN", "program": "dft"}, "caution": "The crystal's structure or ground state is in some doubt; see the notes after the results.", "structure": {"cell": {"a": 3.213, "c": 9.602}, "sites": [["Ti", "4e", 0, 0, 0.349], ["Mo", "2a", 0, 0, 0]], "relaxed_in": "r²SCAN", "starting_structure": "a calculated one from the Open Quantum Materials Database"}, "ground_state": {"method": "r²SCAN", "program": "dft", "energy_above_hull_meV_per_atom": 47, "magnetic_order": "ferromagnetic", "kind_of_order_is_decided_in_this_method": false}, "notes_on_the_results": {"notes": ["The anisotropy is not settled, since the spins' response to spin–orbit coupling could not be solved.", "The remaining notes are on the crystal's structure and ground state.", "The crystal lies 47 meV per atom above another structure of this formula, one built by analogy with a form of TiTaMo, in space group C2/m.", "The magnetic order is undecided, since the lowest states are too close to rank with confidence. DFT often gives a metal weak moments that the real one lacks, so this one's may not be real."]}, "run_times": {"this_calculation": ["r²SCAN single point with force-theorem magnetic anisotropy, stopped by an error (3 atoms, 864 k-points, spin-polarised): 15 s on 16 vCPUs (AMD EPYC)."]}}